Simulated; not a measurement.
{"formula": "Ba4NiAu", "space_group": "C2/c", "property": "Mössbauer parameters", "of": {"nucleus": "197Au"}, "method": {"name": "r²SCAN", "program": "dft", "known_error": "Those of linear gold(I) were 11 to 38% too small, and those of square-planar gold(III) up to 1.9 mm/s off, most of all where the measured one is near zero."}, "notes": ["Spin–orbit coupling is left out, which can move the gradients at and beside Au. In our tests it moved some heavy elements' by next to nothing, and Bi's in Bi₂Se₃ by over half.", "The line was fitted to shifts from −1.47 to +2.45 mm/s, so one outside that range may be further off."], "caution": "The crystal's structure or ground state is in some doubt; see the notes after the results.", "values": {"sites": {"Au": {"isomer_shift_mm_per_s": null, "quadrupole_splitting_mm_per_s": 0.77, "Vzz_1e21_V_per_m2": 7.03, "asymmetry": 0.44, "Vzz_axis": "at 28° to its shortest bond (to Ba)"}}}, "structure": {"cell": {"a": 10.016, "b": 15.869, "c": 7.815, "beta": 128.36}, "sites": [["Ba", "8f", 0.1721, 0.2249, 0.1754], ["Ba", "8f", 0.2547, 0.4767, 0.246], ["Ni", "4e", 0, 0.1009, 0.25], ["Au", "4e", 0, 0.6261, 0.25]], "relaxed_in": "r²SCAN", "starting_structure": "a calculated one from the Alexandria database"}, "ground_state": {"method": "r²SCAN", "program": "dft", "energy_above_hull_meV_per_atom": 88, "magnetic_order": "none"}, "notes_on_the_results": {"notes": ["The parameters are for atoms at rest. Velocities are for the γ ray of 77.3 keV. The splitting has the sign of eQVzz, for the ground level's tabulated quadrupole moment Q of +547 mb (Stone, IAEA, INDC(NDS)-0833, 2021).", "At Au the isomer shift comes out as +7.29 mm/s.", "By Löwdin's projections in the DFT code, Au's d orbitals hold 9.70 electrons, and dxy + dx²−y² − (dxz + dyz)/2 − dz² is +0.01, with z along the axis of Vzz. These counts move charge from anions to cations, so they compare only between sites with like neighbours, and to about 0.03 electron. A positive imbalance makes Vzz more positive, but uneven p orbitals, which aren't counted, often outweigh it.", "The isomer shift is against a source in Pt, from the density at the nucleus by a straight line that is fitted to the measured shifts of 12 sites. It misses those by nearly a fifth of their range, so the shift isn't given as a value.", "The remaining notes are on the crystal's structure and ground state.", "The crystal's relaxation moved far from the starting structure."]}, "run_times": {"this_property": ["r²SCAN single point with electric field gradients (12 atoms, 384 k-points): 81 s on 4 vCPUs (Intel Xeon).", "r²SCAN single point with electric field gradients on a coarser k-mesh as a check (12 atoms, 192 k-points): 66 s on 4 vCPUs (Intel Xeon).", "r²SCAN single point (12 atoms, 192 k-points): 29 s on 16 vCPUs (Intel Xeon).", "Together these used 18 vCPU-minutes."]}}